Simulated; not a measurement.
{"formula": "LaYO3", "space_group": "Pnma", "property": "Seebeck coefficient against doping and temperature", "of": {"carriers": "electrons"}, "method": {"name": "Boltzmann equation at a constant relaxation time, on HSE06's bands with spin–orbit coupling, as our own script fitted them to its levels and r²SCAN's", "program": "The DFT code and BoltzTraP2 26.3.1", "known_error": "In our only tests with gaps over 1 eV in r²SCAN, on three oxides and TiCoSb, whose gaps reach 2.2 eV, it fell short of all 14 measured coefficients, typically by a third."}, "notes": ["BoltzTraP2 interpolated the bands from 151 k-points that symmetry leaves distinct, and misses further points near the edges by about 3 meV.", "Each mass is that of one parabolic band with as many electrons and the same conductivity or Seebeck coefficient.", "The values without an axis are for grains of all orientations side by side.", "While one sign of carrier conducts, the coefficient depends on how the relaxation time changes with energy, and not on its length. The second set of values has scattering in proportion to the density of states, which in doped crystals missed measurements by more, nearly always falling short, and sometimes had the wrong sign.", "Doping only moves the Fermi level in the static crystal's bands, which is crude at 10²¹ per cm³. Phonon drag and polarons are left out, and whether the crystal can be so doped or so heated isn't calculated.", "The remaining notes are on the crystal's structure and ground state.", "The gap in r²SCAN is typically 20 to 30% too narrow, by our tests."], "caution": "Some of these results are doubtful; see the notes after them.", "values": {"seebeck_coefficient_microvolt_per_K": null}, "structure": {"cell": {"a": 6.089, "b": 8.526, "c": 5.885}, "sites": [["La", "4c", 0.0489, 0.25, 0.4844], ["Y", "4a", 0, 0, 0], ["O", "4c", 0.4405, 0.25, 0.6296], ["O", "8d", 0.1938, 0.569, 0.692]], "relaxed_in": "r²SCAN", "starting_structure": "a calculated one from the Materials Project"}, "ground_state": {"method": "r²SCAN", "program": "dft", "energy_above_hull_meV_per_atom": 16, "magnetic_order": "none"}, "notes_on_the_results": {"notes": ["The fit to HSE06's levels misses by more than our check allows. So the figures are only a guide, and aren't counted as this crystal's values.", "The bands are r²SCAN's, corrected by a fit to HSE06's own levels at 62 k-points. Near the edges the fit misses a point that is left out of it by about 37 meV, on average.", "The bands have a gap of 6.30 eV, against a gap of 4.98 eV in r²SCAN with spin–orbit coupling. HSE06 places f bands only roughly, so these results would be unreliable if the narrow f bands of La lay near a band edge, which this calculation doesn't tell.", "Within 0.3 eV of their bottom, the conduction bands have minima at a point near k = (0, 0, 0.33) (2 valleys), at the zone-boundary point k = (0.5, 0, 0.5) (one valley, 0.16 eV higher), at Γ (one valley, 0.17 eV higher), at a point near k = (0.4, 0.31, 0.32) (2 valleys, 0.26 eV higher) and further off at other points. Here k is in the reciprocal axes of the conventional cell. Near the conduction band's bottom the fit misses one of HSE06's own levels by 186 meV, so a valley there may be only the fit's, and the electrons' masses and coefficients may be well off. Valleys with a barrier of under 15 meV between them count as one.", "The highest power factor is sought among the dopings of 10¹⁷ to 10²¹ per cm³ that give the coefficient the carriers' own sign, and leave the Fermi level within 0.5 eV of the gap. At 600 and 900 K it is still rising at one of those limits."]}, "run_times": {"this_property": ["r²SCAN+SOC single point with band energies, 6 runs (20 atoms, 36 k-points): from 48 s (bands at 8 k-points) to 2.5 min (bands at 36 k-points) on 16 vCPUs, summing to 10 min.", "Gaussian-process model of a hybrid's correction to the bands, 5 runs: 2 to 4 s each on 4 vCPUs, summing to 15 s.", "HSE06+SOC single point with band energies, 5 runs (20 atoms, 18 k-points, light settings): from 9.2 min (bands at 9 k-points) to 25 min (bands at 12 k-points) on 32 vCPUs (AMD EPYC), summing to 76 min.", "BoltzTraP2, band interpolation and Boltzmann transport (20 atoms, 31 bands, 151 irreducible k-points): 7 s on 4 vCPUs (Intel Xeon).", "BoltzTraP2, band interpolation and search for valleys (20 atoms, 31 bands, 151 irreducible k-points): 2 s on 4 vCPUs (Intel Xeon).", "Together these used 43 vCPU-hours."]}}